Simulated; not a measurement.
{"formula": "LaSi", "space_group": "Pnma", "property": "orbital make-up of the electronic states", "method": {"name": "r²SCAN, with Löwdin's projections of the states", "program": "our DFT code", "known_error": "In our tests on 61 crystals, our DFT code and VASP agreed within 0.05 eV on a centre and 1 point on a share nine times in ten, but another choice of orbitals often changes a share by 10 to 60% of itself, and typically moves a centre by 0.1 eV, or by 0.3 for an early metal's d and 0.7 for a metal's p."}, "notes": ["Our DFT code projects the states on free atoms' orbitals, made orthogonal by Löwdin's method, and our own script averages over energy, so counts and shares are approximate.", "A shell's centre is the mean energy of the middle 80% of its filled states, over all its element's atoms, and its marks are the means around their 10% and 90% points. Its count includes its share of the bonds, so a formally empty shell has one too.", "Energies are from the Fermi level, and states are counted down to −12 eV, or −17 for La 5d and Si 3p. A shell may have gaps between its marks, so its centre is a mean and needn't be a level. Weight in a distant band can pull a mark far out, and the centre too.", "Densities of states are of both spins, and are converged to about 5%, except beside narrow peaks and in dips. Those at the Fermi level are averaged over about 0.1 eV, so beside a steep edge they take in its tail.", "The rest of the states lies in shells that aren't named, such as most elements' outer s, or in no orbital, as between the atoms. Most metals' empty p shells aren't projected on, so their neighbours' counts and shares take in part of that weight.", "The d shell of La is wide enough to take in part of the neighbours' states, so its weight in the filled states and at the Fermi level can be too high.", "The f shell of La is empty in the free atom, so its count is mixed in from other states, and its weight in the filled states and at the Fermi level depends much on the projection."], "values": {"filled_shells": {"La 5d": {"electrons_per_atom": 2.2, "centre_eV": -1.96, "lower_mark_eV": -6.4, "upper_mark_eV": -0.3}, "La 4f": {"electrons_per_atom": 0.1, "centre_eV": -1.63, "lower_mark_eV": -4.9, "upper_mark_eV": -0.2}, "Si 3p": {"electrons_per_atom": 2.8, "centre_eV": -2.71, "lower_mark_eV": -6.1, "upper_mark_eV": -1.2}}, "states_at_the_fermi_level_per_eV_per_atom": 0.7, "mean_states_per_eV_per_atom_in_ranges_from_the_fermi_level": {"−1.5 to 0 eV": 0.55, "−0.3 to 0 eV": 0.43, "0 to 0.3 eV": 0.78, "0 to 1.5 eV": 0.8}, "shares_at_the_fermi_level_percent": {"La 5d": 69, "Si 3p": 15, "La 4f": 6, "the rest": 11}, "states_at_the_fermi_level_per_eV_per_atom_of_its_element": {"La 5d": 0.96, "La 4f": 0.081, "Si 3p": 0.2}}, "structure": {"cell": {"a": 8.463, "b": 4.026, "c": 6.082}, "sites": [["La", "4c", 0.18, 0.25, 0.1142], ["Si", "4c", 0.0316, 0.25, 0.6138]], "relaxed_in": "r²SCAN", "starting_structure": "a measured one from the Crystallography Open Database"}, "ground_state": {"method": "r²SCAN", "program": "our DFT code", "energy_above_hull_meV_per_atom": 0, "magnetic_order": "antiferromagnetic"}, "notes_on_the_results": {"notes": ["Within 1.5 eV of the Fermi level the density of states, per eV and atom and averaged over about 0.1 eV, is highest (1.30) at the upper end of that range. Within 1.5 eV of the Fermi level it is lowest (0.30) at −1.00 eV.", "The remaining notes are on the crystal's structure and ground state.", "Each spin is spread over several atoms or lies between them. The spin density's absolute value adds up to 0.40 μB per formula unit, and the moments within atomic spheres, without their signs, to 0.09. The state that counts as parallel spins has a net moment of 0.44 μB per formula unit. DFT often gives a metal weak moments that the real one lacks, so this one's may not be real."]}, "run_times": {"this_property": ["Our DFT code, r²SCAN single point with density of states (8 atoms, 270 k-points, 1,408-point k-mesh for the density of states, spin-polarised): 8.1 min on 4 vCPUs (Intel Xeon).", "Our DFT code, r²SCAN single point with density of states (8 atoms, 270 k-points, 1,408-point k-mesh for the density of states, spin-polarised): 3.9 min on 16 vCPUs (Intel Xeon).", "Together these used 94 vCPU-minutes."]}}